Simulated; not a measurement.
{"formula": "TiAl3", "space_group": "I4/mmm", "property": "surface energy and work function", "of": {"face": "(1 0 1)", "terminations": ["Al, with Al at 0.47 Å, Al at 0.94 Å and Ti at 1.44 Å beneath it as cut", "Al, with Al at 0.47 Å and Ti at 0.96 Å beneath it as cut"]}, "method": {"name": "r²SCAN on a slab", "program": "dft", "known_error": "In our r²SCAN tests, work functions were 0.2 eV too low on average and up to 0.7 (37 faces of 16 crystals), and five elements' mean surface energies within 21% of measurement; compounds' are untested."}, "notes": ["The surface stress is rough: in our test on one face of a metal, it went from 0.8 to 1.9 N/m with the mesh and the thickness.", "The cut breaks 30.3 Al–Al (2.74 to 2.84 Å) and 24.3 Ti–Al (2.74 to 2.91 Å) bonds per nm², for the two new faces together.", "The slab's two sides differ, so its energy and stress are their means, and any pair of numbers is in the order of the terminations.", "The slab is bare and stoichiometric. A learned potential (PET-OMat) chose its cut and starting positions, from which r²SCAN relaxed it, with its middle held. A reconstruction may have been missed, and no other thickness was tried.", "The remaining notes are on the crystal's structure and ground state.", "A crystal with this formula and space group has been made, but this one began from another, predicted structure, and needn't have the same arrangement of atoms."], "structure": {"cell": {"a": 3.876, "c": 16.557}, "sites": [["Ti", "4e", 0, 0, 0.1192], ["Al", "4c", 0, 0.5, 0], ["Al", "4d", 0, 0.5, 0.25], ["Al", "4e", 0, 0, 0.375]], "relaxed_in": "r²SCAN", "starting_structure": "a calculated one from the Alexandria database", "slab": {"atoms": 24, "thickness_A": 11.3, "surface_cell": {"a": 3.88, "b": 8.72, "gamma": 102.8}}}, "values": {"mean_surface_energy_J_per_m2": 1.95, "work_function_eV": [4.73, 4.2], "mean_tensile_surface_stress_averaged_over_directions_N_per_m": 2.0, "outer_atoms_move_out_from_slab_middle_A": [{"Al": 0.06}, {"Al": -0.14}]}, "ground_state": {"method": "r²SCAN", "program": "dft", "energy_above_hull_meV_per_atom": 0, "magnetic_order": "none"}, "notes_on_the_results": {"notes": ["Another cut of this face gives 1.89 J/m², as the mean of its two sides.", "Another cut of this face gives 1.94 J/m²."]}, "run_times": {"this_property": ["The learned potential PET-OMat, first guess at the structure, which DFT may not use (8 atoms): 9 s on 4 vCPUs (AMD EPYC).", "The learned potential PET-OMat, screening and relaxations of candidate slabs, 3 runs (at most 112 atoms): from 30 s (1 face) to 2.3 min (14 faces) on 16 vCPUs, summing to 3.4 min.", "r²SCAN relaxation in a fixed cell, 5 runs (cell with vacuum): from 12 s (16 atoms, 100 k-points, 5 steps) to 59 s (48 atoms, 25 k-points, 6 steps) on 16 vCPUs (AMD EPYC), summing to 3.0 min.", "r²SCAN single point, 7 runs: from 17 s (16 atoms, 1,008 k-points) to 69 s (48 atoms, 49 k-points, cell with vacuum) on 16 vCPUs (AMD EPYC), summing to 4.4 min.", "r²SCAN single point, 3 runs: from 29 s (16 atoms, 196 k-points, cell with vacuum) to 55 s (8 atoms, 1,764 k-points) on 4 vCPUs (AMD EPYC), summing to 1.9 min.", "Together these used 3.0 vCPU-hours.", "These runs were for 5 cuts of its faces together."]}}